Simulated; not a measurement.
{"formula": "LaNdCu2O2S2", "space_group": "P4mm", "property": "relaxed structure and formation energy", "method": {"name": "r²SCAN", "program": "our DFT code", "known_error": "On compounds of trivalent lanthanides with 4f in the core in our tests, it missed measured volumes by 1.5% and five formation enthalpies by 0.1 eV per atom on average. Its competing phases and elements may have used any of our builds. Put on one zero, their energies agreed within 0.13 meV per atom in nine of ten, but about one magnetic run in fifty ended in another state."}, "notes": ["A learned potential took the relaxation's first steps, and DFT finished it. No distortion of lower symmetry was looked for, except any that an order of spins or orbitals brings, so the crystal may be unstable against one.", "The hull is built from a list of measured and predicted phases of these elements, in the same method. Most of those were relaxed by a learned potential and then loosely by DFT, which in a few left the potential's cell as it was.", "A label such as S1 counts that element's sites, in the structure's order.", "Our list of phases has no other structure of this formula, so none was compared.", "Nd is calculated as trivalent, with its 4f electrons held in the core, so their moment and levels are left out. Its PAW file is pslibrary's, regenerated with an added f projector that was set by agreement with VASP.", "Holding 4f in the core leaves false steps in formation energy from one lanthanide to the next. In our tests against measurement, and relative to La₂O₃, the sesquioxides in plain r²SCAN are bound too weakly by 0.4 eV for each Pr, 0.25 for Nd and 0.1 for Sm, and too strongly by up to 0.1 for Tb to Er and 0.2 for Tm. Gd's and Lu's, with 4f in the valence, are 0.15 and 0.2 too weak on that scale. The steps are smaller in alloys. The energy above the hull mostly cancels these steps. r²SCAN binds monovalent Cu in oxides too weakly against divalent Cu and the metal, by about 0.1 eV for each Cu atom in our test against measurement. So it makes Cu₂O unstable against CuO and Cu, though the real one is stable. A frozen 4f shell overstates the lanthanides' contraction. In our r²SCAN tests against measured cells, insulators' volumes were typically 2% too large with Pr or Nd and 1 to 2% too small with Dy to Tm, against 0.5% too large with Y, La or Lu.", "r²SCAN puts Cu's and Ag's filled d levels too high, so such a compound's gap is typically 0.6 to 1.1 eV too narrow, and can close."], "structure": {"cell": {"a": 3.954, "c": 8.491}, "sites": [["La", "1a", 0, 0, 0], ["Nd", "1b", 0.5, 0.5, 0.2941], ["Cu", "2c", 0.5, 0, 0.6438], ["O", "2c", 0.5, 0, 0.15], ["S", "1a", 0, 0, 0.4834], ["S", "1b", 0.5, 0.5, 0.8052]], "relaxed_in": "r²SCAN", "before_relaxation": {"source": "a calculated one from the Open Quantum Materials Database", "space_group": "P4mm", "cell": {"a": 3.954, "c": 8.457}, "sites": [["La", "1a", 0, 0, 0], ["Nd", "1b", 0.5, 0.5, 0.2949], ["Cu", "2c", 0.5, 0, 0.6467], ["O", "2c", 0.5, 0, 0.1501], ["S", "1a", 0, 0, 0.4837], ["S", "1b", 0.5, 0.5, 0.8091]]}}, "values": {"formation_energy_eV_per_atom": -2.225, "energy_above_hull_meV_per_atom": 5, "band_gap_eV": 2.1, "gap_is_direct": true, "least_direct_gap_eV": 2.1, "density_g_per_cm3": 6.33, "volume_Å3_per_atom": 16.6, "magnetic_order_without_4f_moments": "none", "dimensions_of_bonding": 3, "is_polar": true, "nearest_neighbours_Å": {"Nd–O": 2.33, "La–O": 2.35, "Cu–S": 2.4}, "neighbours": {"La": "4 O at 2.35 Å and 4 S at 3.25 Å", "Nd": "4 O at 2.33 Å and 4 S at 3.23 Å", "Cu": "4 S (2 at 2.40 and 2 at 2.41 Å) and 4 Cu at 2.80 Å [CuS₄ tetrahedron]", "O": "2 Nd at 2.33 Å and 2 La at 2.35 Å", "S1": "4 Cu at 2.40 Å and 4 Nd at 3.23 Å", "S2": "4 Cu at 2.41 Å and 4 La at 3.25 Å"}, "shortest_distances_of_other_pairs_Å": {"Nd–Cu": 3.57, "La–Cu": 3.61, "La–Nd": 3.75, "La–La": 3.95, "Nd–Nd": 3.95}, "lowest_mixture_of_other_formulas": [{"formula": "LaCuOS", "space_group": "P4/nmm", "share_of_atoms": 0.5, "formation_energy_eV_per_atom": -2.268, "structure_is_from": "the Materials Project"}, {"formula": "Nd2O2S", "space_group": "P-3m1", "share_of_atoms": 0.312, "formation_energy_eV_per_atom": -3.376, "structure_is_from": "the Materials Project"}, {"formula": "Cu3S2", "space_group": "P-42_1m", "share_of_atoms": 0.156, "formation_energy_eV_per_atom": -0.267, "structure_is_by_analogy": true}, {"formula": "Cu", "share_of_atoms": 0.031}], "energy_above_that_mixture_meV_per_atom": 5}, "notes_on_the_results": {"notes": ["Through its 4 O and 4 S, La shares faces with 4 La, edges with 4 Nd and 4 Cu, and corners with 4 La and 8 Cu. Through its 4 O and 4 S, Nd shares faces with 4 Nd, edges with 4 La and 4 Cu, and corners with 4 Nd and 8 Cu. Through its 4 S, Cu shares edges with 2 La, 2 Nd and 4 Cu, and corners with 4 La, 4 Nd and 4 Cu (Cu–S–Cu 111°).", "The formation energy is relative to double hcp La, double hcp Nd, fcc Cu, O₂ molecules and orthorhombic S₈.", "No moments survive from a start with parallel spins.", "The band gap is direct, at Γ."]}, "run_times": {"relaxation_and_ground_state": ["The learned potential PET-OMat, first guess at the structure, which DFT may not use (8 atoms): 9 s on 4 vCPUs (AMD EPYC).", "Our DFT code, r²SCAN single point, 2 runs (8 atoms): 9 s (294 k-points) and 13 s (64 k-points, spin-polarised) on 4 vCPUs.", "Our DFT code, r²SCAN relaxation (8 atoms, 64 k-points, 7 steps): 16 s on 4 vCPUs (Intel Xeon).", "Our DFT code, r²SCAN single point with band energies, 2 runs (8 atoms, 64 k-points): 9 s (bands at 3 k-points) and 11 s (bands at 63 k-points) on 4 vCPUs.", "Together these used 4.5 vCPU-minutes."]}}